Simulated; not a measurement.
{"formula": "LaY3Mg", "space_group": "C2/m", "property": "relaxed structure and formation energy", "method": {"name": "r²SCAN", "program": "dft", "known_error": "On alloys and other crystals with few anions or none in our tests, it missed measured formation enthalpies by 0.05 eV per atom and volumes by 1.5% on average. Its competing phases and elements may have used any of our builds. Put on one zero, their energies agreed within 0.13 meV per atom in nine of ten, but about one magnetic run in fifty ended in another state."}, "notes": ["A learned potential took the relaxation's first steps, and DFT finished it. No distortion of lower symmetry was looked for, except any that an order of spins or orbitals brings, so the crystal may be unstable against one.", "The hull is built from a list of measured and predicted phases of these elements, in the same method. Most of those were relaxed by a learned potential and then loosely by DFT, which in a few left the potential's cell as it was.", "In our tests the cohesive energies of 22 transition metals missed by 0.4 eV per atom on average, and a compound carries its elements' errors in proportion.", "The states at the Fermi level are averaged over about 0.1 eV.", "A label such as Y1 counts that element's sites, in the structure's order.", "The formation energy is relative to double hcp La, hcp Y (ferromagnetic in r²SCAN, unlike the real metal; the moments lower that metal by about 40 meV per Y atom) and hcp Mg.", "Our list of phases has no other structure of this formula, so none was compared.", "r²SCAN can give a metal moments that are too large, or that the real one lacks, and can choose the wrong order."], "values": {"formation_energy_eV_per_atom": -0.019, "energy_above_hull_meV_per_atom": 31, "cohesive_energy_eV_per_atom": 3.62, "band_gap_eV": 0.0, "states_at_fermi_level_per_eV_per_atom": 0.85, "unenhanced_sommerfeld_coefficient_mJ_per_K2_per_mol_of_atoms": 2.01, "density_g_per_cm3": 4.39, "volume_Å3_per_atom": 32.51, "magnetic_order": "antiferromagnetic", "kind_of_order_is_decided_in_this_method": true, "net_moment_μB_per_formula_unit": 0.0, "dimensions_of_bonding": 3, "is_polar": false, "nearest_neighbours_Å": {"Y–Mg": 3.27, "La–Mg": 3.44, "Y–Y": 3.56}, "neighbours": {"La": "2 Mg at 3.44 Å, 9 Y at 3.66 to 4.00 Å and 2 La at 3.79 Å", "Y1": "2 Mg at 3.30 Å, 7 Y at 3.58 to 3.79 Å and 3 La (2 at 3.66 and 1 at 3.71 Å) [anticuboctahedron]", "Y2": "4 Mg (2 at 3.27 and 2 at 3.31 Å), 5 Y (2 at 3.56, 1 at 3.63 and 2 at 3.79 Å) and 3 La (2 at 3.69 and 1 at 4.00 Å)", "Y3": "9 Y at 3.58 to 3.79 Å and 3 La at 3.78 Å [anticuboctahedron]", "Mg": "6 Y (2 at 3.27, 2 at 3.30 and 2 at 3.31 Å), 2 La at 3.44 Å and 1 Mg at 3.46 Å"}, "lowest_mixture_of_other_formulas": [{"formula": "Y", "share_of_atoms": 0.6}, {"formula": "LaMg", "space_group": "Pm-3m", "share_of_atoms": 0.4, "formation_energy_eV_per_atom": -0.125, "structure_is_from": "the Materials Project"}], "energy_above_that_mixture_meV_per_atom": 31}, "structure": {"cell": {"a": 13.328, "b": 3.788, "c": 12.9, "beta": 93.27}, "sites": [["La", "4i", 0.2344, 0, 0.2523], ["Y", "4i", 0.0347, 0, 0.6871], ["Y", "4i", 0.1443, 0, 0.9514], ["Y", "4i", 0.3641, 0, 0.5208], ["Mg", "4i", 0.4512, 0, 0.873]], "relaxed_in": "r²SCAN", "before_relaxation": {"source": "a calculated one from the Alexandria database", "space_group": "C2/m", "cell": {"a": 13.2, "b": 3.769, "c": 12.803, "beta": 93.27}, "sites": [["La", "4i", 0.237, 0, 0.2543], ["Y", "4i", 0.0354, 0, 0.6863], ["Y", "4i", 0.1459, 0, 0.9485], ["Y", "4i", 0.3661, 0, 0.5238], ["Mg", "4i", 0.4489, 0, 0.8732]]}}, "run_times": {"relaxation_and_ground_state": ["The learned potential PET-MAD, first guess at the structure, which DFT may not use (10 atoms): 9 s on 4 vCPUs (AMD EPYC).", "r²SCAN single point, 2 runs (10 atoms): 16 s (150 k-points, light settings) and 25 s (36 k-points, spin-polarised) on 4 vCPUs (AMD EPYC).", "r²SCAN single point, 44 runs (spin-polarised): from 20 s (10 atoms, 160 k-points, light settings) to 3.7 min (20 atoms, 96 k-points, light settings) on 16 vCPUs, summing to 39 min.", "r²SCAN relaxation, 3 runs (spin-polarised): from 41 s (20 atoms, 56 k-points, 4 steps) to 50 s (10 atoms, 144 k-points, 5 steps) on 16 vCPUs (AMD EPYC), summing to 2.2 min.", "r²SCAN single point, 2 runs (20 atoms, 96 k-points, spin-polarised, light settings): 3.6 to 3.8 min each on 16 vCPUs (AMD EPYC).", "r²SCAN single point with band energies (20 atoms, 162 k-points, bands at 132 k-points, spin-polarised): 2.4 min on 16 vCPUs (AMD EPYC).", "Together these used 14 vCPU-hours."]}}